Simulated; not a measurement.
{"step": "ZrI4* + AlI2* → AlI3* + ZrI3*", "face": "D0₂₃-ZrAl₃(110)", "about": "Part of a network of reactions for the thermal atomic layer deposition of ZrAl3 on itself. The slab was cut from the crystal at rev-vdW-DF2's lattice (a = 4.007, c = 17.296 Å), and is 8.6 Å thick, with its lowest 57% of atoms held and Al outermost. In rev-vdW-DF2 it had the lowest surface energy of 26 endings of 5 low-index faces that aren't polar, each in its smallest cell, at chemical potentials midway between those of the film's equilibria with its two neighbouring solids. In rev-vdW-DF2's tests of this slab with Cl, CO and an adatom, a finer k-mesh than the energies' moved an energy of adsorption by up to 0.03 eV (1.9%), a wider cell (where the site was the same) by 0.01 eV (0.7%), and more held layers by 0.05 eV (3.6%), where the percentages are of those energies' mean size. The film is taken to be this form of the crystal, though it may grow in another, or be amorphous.", "method": "Plane-wave PAW DFT in our DFT code. rev-vdW-DF2 made the structures and vibrations, from starts that learned potentials proposed, and r²SCAN+rVV10, optB88-vdW and RPBE are single points on those structures. optB88-vdW is close kin to rev-vdW-DF2, so their agreement shows little, and RPBE has no dispersion, so it binds large fragments too weakly. A star marks what is adsorbed. Each fragment is alone in its cell on a clean face, where a film that grows is crowded and rough. Energies are electronic, with no zero-point energy unless they say so. The slab is Al66Zr18, with its lowest 48 atoms held, in a cell of 1.47 nm² by 25 Å, with a dipole correction. Its k-mesh is 2×2 shifted for structures and 3×3 shifted for energies, which are extrapolated from a Gaussian smearing of 0.2 eV. Each energy had a search for lower electronic states. rev-vdW-DF2's also tested for a magnet, and the other methods have spin only where it found one. Wavenumbers are with the slab held still, so by the reduced mass the stretch of a bond to one of its atoms is too low, by up to about half where that atom is much the lighter. Reactants and products are each at their lowest found, and apart, from runs that aren't among those timed here. For a metal complex that any cycle doses, a whole silane, H2, O2, O3 and N2O, that is only among the forms in which it lands from the gas. Atoms count as bonded within 1.22 times the sum of their covalent radii plus 0.1 Å, and hollows of different stacking aren't told apart.", "search": "The learned potential PET-MAD began 18 scans and 40 guesses with the bonds half made, and refined the lowest, which it also tried at 24 other places. Another learned potential climbed from 32 copies of the lowest tops. DFT tried 3 of the lowest paths, and a lower one may exist. Moves between sites and conformers are taken to be faster than the step. One calculator jumped between all these structures, which is the likely cause of any warning on its trajectory's energy.", "known_errors": ["Against 15 barriers of small molecules on Ru, Rh, Ir and NiAl, derived from measurements (three are those of functionals that match molecular beams, one of them RPBE), the mean absolute error was 0.41 eV (46% of the mean size) in rev-vdW-DF2, 0.50 (55%) in r²SCAN+rVV10, 0.35 (39%) in optB88-vdW and 0.16 (18%) in RPBE. On average rev-vdW-DF2 put the 7 from the gas 0.56 eV (77%) too low, the 5 splittings on the surface 0.29 eV (31%) too low and the 3 recombinations 0.28 eV (22%) too high. In rev-vdW-DF2, 29 differences between them of over 0.2 eV (0.87 on average) were 58% off, and 86% had the right sign. So rev-vdW-DF2 missed our pass mark (0.2 eV and 25%, with differences under 50% off and 85% right in sign). RPBE met it. Trends between faces are barely tested. No measured case had a halogen, a precursor or a large ligand, or was on Mo or a silicide.", "In all 26 whole reactions that were checked against tabulated enthalpies (of metal halides, carbonyls and RuO₄), all four methods put the way from the gaseous precursor to the film too far uphill, by a mean 1.6 to 1.9 eV a molecule (47% to 57% of the mean size). Their spread doesn't show this error, and how it's shared among the steps is unknown.", "A random 162 steps were searched again on PET-MAD alone, about three times as hard and from another seed. In rev-vdW-DF2 its top was over 0.1 eV lower (about 14% of a typical barrier) in 24, and that much higher in 11. Only 10 of the lower ones were converged saddles that lead to the products, and those were at most 0.5 eV lower.", "As a test of the program alone, VASP made r²SCAN+rVV10 single points on the same structures for 1099 steps of smaller fragments without spin. Its barriers differed from our DFT code's by a mean 0.004 eV (0.6% of their mean size), and by at most 0.03."], "outcome": "On the lowest proposed path DFT couldn't converge this step's saddle, so the barrier is only an estimate, which may be too high or too low. The top is no stationary point: DFT relaxed it with its reacting coordinates held where PET-MAD's path was highest, and with springs on any other bond within the adsorbate that was about to part. ", "reaction_energy_eV": {"rev-vdW-DF2": 0.35, "r²SCAN+rVV10": 0.41, "optB88-vdW": 0.34, "RPBE": 0.25, "range": "0.16 eV, 47% of their mean size (0.07 eV without RPBE)", "signs": "agree"}, "in_rev-vdW-DF2": {"apart": {"ZrI4*": "Zr to 4 Al and 1 Zr; I to 1 Al (×4)", "AlI2*": "Al to 4 Al and 1 Zr; I to 1 Al (×2)", "AlI3*": "Al to 4 Al and 1 Zr; I to 1 Al (×3)", "ZrI3*": "Zr to 5 Al; I to 1 Al (×3)"}, "at_the_top": {"bonds_to_the_slab_Å": {"Zr1–Al(s)": [3.01, 3.01, 3.27, 3.28], "Zr1–Zr(s)": [3.04], "I2–Al(s)": [2.94], "I3–Al(s)": [2.85], "I4–Al(s)": [2.86], "I5–Al(s)": [2.88], "Al6–Zr(s)": [2.75], "Al6–Al(s)": [2.88, 2.98, 3.02, 3.13], "I7–Al(s)": [2.7], "I8–Al(s)": [2.99]}, "own_bonds_Å": {"Zr1–I3": 2.88, "Zr1–I4": 2.87, "Zr1–I5": 2.9, "I2–Al6": 2.77, "Al6–I7": 3.12, "Al6–I8": 2.65}, "bader_charge_e": -1.77, "bader_charges_e": {"Zr1": 1.25, "I2": -0.69, "I3": -0.6, "I4": -0.59, "I5": -0.6, "Al6": 0.81, "I7": -0.66, "I8": -0.69}, "work_function_eV": {"clean": 4.21, "with_it": 4.46}, "d_band_centre_of_the_bonded_atoms_when_clean_eV": 1.24, "largest_move_of_a_slab_atom_Å": 0.14, "wavenumbers_cm-1": "34i 7 19 26 29 32 38 49 57 58 62 65 68 72 73 90 98 100 131 137 157 193 232 303"}}, "notes": ["Past the top further bonds part, to give ZrI3* + AlI2* + I*, so the path doesn't end at the equation's products, and any backward rate follows only from detailed balance."], "run_times": ["a search for a fragment's poses with the learned potential PET-MAD (89 atoms): 1,055 s on 16 vCPUs (Intel Xeon).", "a search for a step's saddles with the learned potential PET-MAD (92 atoms): 1,853 s on 16 vCPUs (Intel Xeon).", "rev-vdW-DF2 search for a saddle and its ends in our DFT code, with the learned potential PET-MAD choosing the steps (92 atoms): 3,843 s on 16 vCPUs (Intel Xeon).", "rev-vdW-DF2 relaxation of a slab in our DFT code (84 atoms): 34 s on 16 vCPUs (Intel Xeon).", "rev-vdW-DF2 single point on a slab in our DFT code, with a search for lower electronic states, 3 runs (84 to 92 atoms): 63 to 416 s each on 16 vCPUs (AMD EPYC, Intel Xeon).", "r²SCAN+rVV10 single point on a slab in our DFT code, with a search for lower electronic states, 2 runs (84 to 92 atoms): 99 to 121 s each on 16 vCPUs (AMD EPYC).", "optB88-vdW single point on a slab in our DFT code, with a search for lower electronic states, 2 runs (84 to 92 atoms): 45 to 56 s each on 16 vCPUs (AMD EPYC).", "RPBE single point on a slab in our DFT code, with a search for lower electronic states, 2 runs (84 to 92 atoms): 31 to 45 s each on 16 vCPUs (AMD EPYC, Intel Xeon).", "searches for saddles and their ends with a learned potential, and not DFT (92 atoms): 8 s on one shared H100.", "rev-vdW-DF2 force constants of an adsorbate by finite differences in our DFT code, 2 runs (92 atoms): 196 to 269 s each on 16 vCPUs (AMD EPYC)."]}